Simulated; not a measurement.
{"formula": "Y5Zn", "space_group": "P4/mmm", "property": "relaxed structure and formation energy", "method": {"name": "r²SCAN", "program": "dft", "known_error": "On alloys and other crystals with few anions or none in our tests, it missed measured formation enthalpies by 0.05 eV per atom and volumes by 1.5% on average. Its competing phases and elements may have used any of our builds. Put on one zero, their energies agreed within 0.13 meV per atom in nine of ten, but about one magnetic run in fifty ended in another state."}, "notes": ["A learned potential took the relaxation's first steps, and DFT finished it. No distortion of lower symmetry was looked for, except any that an order of spins or orbitals brings, so the crystal may be unstable against one.", "The hull is built from a list of measured and predicted phases of these elements, in the same method. Most of those were relaxed by a learned potential and then loosely by DFT, which in a few left the potential's cell as it was.", "In our tests the cohesive energies of 22 transition metals missed by 0.4 eV per atom on average, and a compound carries its elements' errors in proportion.", "The states at the Fermi level are averaged over about 0.1 eV.", "A label such as Y1 counts that element's sites, in the structure's order.", "The formation energy is relative to hcp Y (ferromagnetic in r²SCAN, unlike the real metal; the moments lower that metal by about 40 meV per Y atom) and hcp Zn.", "Our list of phases has no other structure of this formula, so none was compared.", "r²SCAN can give a metal moments that are too large, or that the real one lacks, and can choose the wrong order."], "values": {"formation_energy_eV_per_atom": -0.085, "energy_above_hull_meV_per_atom": 51, "cohesive_energy_eV_per_atom": 3.76, "band_gap_eV": 0.0, "states_at_fermi_level_per_eV_per_atom": 0.89, "unenhanced_sommerfeld_coefficient_mJ_per_K2_per_mol_of_atoms": 2.1, "density_g_per_cm3": 4.72, "volume_Å3_per_atom": 29.92, "magnetic_order": "antiferromagnetic", "kind_of_order_is_decided_in_this_method": true, "net_moment_μB_per_formula_unit": 0.0, "dimensions_of_bonding": 3, "is_polar": false, "nearest_neighbours_Å": {"Y–Zn": 3.12, "Y–Y": 3.5}, "neighbours": {"Y1": "12 Y (8 at 3.61 and 4 at 3.64 Å) [cuboctahedron]", "Y2": "4 Zn at 3.12 Å and 9 Y (1 at 3.50, 4 at 3.58 and 4 at 3.64 Å)", "Y3": "12 Y (4 at 3.58, 4 at 3.61 and 4 at 3.64 Å) [cuboctahedron]", "Zn": "8 Y at 3.12 Å [cube]"}, "shortest_distances_of_other_pairs_Å": {"Zn–Zn": 3.64}, "lowest_mixture_of_other_formulas": [{"formula": "Y2Zn", "space_group": "Pnma", "share_of_atoms": 0.5, "formation_energy_eV_per_atom": -0.273, "structure_is_from": "OQMD"}, {"formula": "Y", "share_of_atoms": 0.5}], "energy_above_that_mixture_meV_per_atom": 51}, "structure": {"cell": {"a": 3.643, "c": 13.527}, "sites": [["Y", "1a", 0, 0, 0], ["Y", "2g", 0, 0, 0.3705], ["Y", "2h", 0.5, 0.5, 0.1869], ["Zn", "1d", 0.5, 0.5, 0.5]], "relaxed_in": "r²SCAN", "before_relaxation": {"source": "a calculated one from the Alexandria database", "space_group": "P4/mmm", "cell": {"a": 3.574, "c": 13.806}, "sites": [["Y", "1a", 0, 0, 0], ["Y", "2g", 0, 0, 0.3715], ["Y", "2h", 0.5, 0.5, 0.1831], ["Zn", "1d", 0.5, 0.5, 0.5]]}}, "notes_on_the_results": {"notes": ["The relaxed crystal is itself among the listed phases, one from Alexandria."]}, "run_times": {"relaxation_and_ground_state": ["The learned potential PET-MAD, first guess at the structure, which DFT may not use (6 atoms): 12 s on 4 vCPUs (AMD EPYC).", "r²SCAN single point, 9 runs: from 7 s (6 atoms, 256 k-points, light settings) to 43 s (6 atoms, 484 k-points, spin-polarised) on 4 vCPUs (AMD EPYC), summing to 3.5 min.", "r²SCAN single point, 5 runs (12 atoms, spin-polarised): from 14 s to 44 s (both of those: 256 k-points) on 16 vCPUs (AMD EPYC), summing to 1.9 min.", "r²SCAN relaxation, 2 runs (spin-polarised): 26 s (6 atoms, 256 k-points, 7 steps) and 38 s (12 atoms, 112 k-points, 5 steps) on 16 vCPUs (AMD EPYC).", "r²SCAN single point, 3 runs (12 atoms, 128 k-points, spin-polarised, light settings): 35 to 50 s each on 4 vCPUs (AMD EPYC), summing to 2.2 min.", "r²SCAN single point with band energies (12 atoms, 256 k-points, bands at 96 k-points, spin-polarised): 21 s on 16 vCPUs (AMD EPYC).", "Together these used 76 vCPU-minutes."]}}